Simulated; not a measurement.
{"formula": "Al2GeO4(OH)2", "space_group": "C2/c", "property": "dielectric response", "method": {"name": "r²SCAN perturbation theory, at 0 K", "program": "dft"}, "notes": ["Harmonic stretches of bonds to H lie several per cent above the real ones.", "Any group that turns in the real crystal, and would add to the static permittivity, is held here in one orientation.", "The indices and the reflectance, at normal incidence, hold well below the gap and above the vibrations, and the polarisability is by Clausius and Mossotti's relation. A single permittivity is a mean over directions, and the single index and the reflectance follow from the mean electronic permittivity. The principal indices are listed lowest first, and the birefringence is their spread.", "Tensors have x along a and y in the plane of a and b, and a Born tensor is that of the atom at its site's listed position, with a row for each direction of the field. An element's sites are numbered in the structure's order.", "The listed frequencies are harmonic, at Γ and transverse, with each degenerate set given once. Stability away from Γ wasn't calculated.", "The remaining notes are on the crystal's structure and ground state.", "The gap in r²SCAN is typically 20 to 30% too narrow, by our tests."], "values": {"static_permittivity": 7.64, "electronic_permittivity": 2.95, "ionic_permittivity": 4.68, "refractive_index": 1.72, "principal_refractive_indices": [1.708, 1.709, 1.739], "birefringence": 0.031, "reflectance_below_the_gap": 0.07, "electronic_polarisability_Å3_per_formula_unit": 9.22, "static_permittivity_tensor": [[7.58, 0, -1.23], [0, 6.64, 0], [-1.23, 0, 8.69]], "electronic_permittivity_tensor": [[3.02, 0, 0.02], [0, 2.92, 0], [0.02, 0, 2.92]], "born_charges_e": [{"site": "Al", "mean": 3.05, "tensor": [[3.04, 0.09, 0.02], [0.02, 2.98, -0.31], [-0.13, 0.16, 3.13]]}, {"site": "Ge", "mean": 3.36, "tensor": [[3.41, 0, -0.01], [0, 3.2, 0], [-0.01, 0, 3.46]]}, {"site": "O1", "mean": -1.92, "tensor": [[-1.59, 0.07, 0.16], [0.04, -2.12, 0.21], [0.19, 0.36, -2.05]]}, {"site": "O2", "mean": -1.54, "tensor": [[-1.7, 0.06, -0.2], [0, -1.53, -0.01], [-0.17, -0.13, -1.38]]}, {"site": "O3", "mean": -1.86, "tensor": [[-2.3, -0.52, -0.08], [-0.53, -1.43, 0], [-0.06, 0, -1.83]]}, {"site": "H", "mean": 0.59, "tensor": [[0.85, 0.09, 0.11], [0.05, 0.51, 0.01], [0.17, 0.01, 0.4]]}], "infrared_active_frequencies_cm-1": [150, 170, 230, 260, 262, 325, 333, 378, 402, 407, 413, 455, 486, 487, 525, 527, 561, 582, 588, 601, 632, 639, 688, 712, 761, 829, 867, 926, 3703, 3706], "permittivity_that_each_adds": [0.01, 0.34, 0.42, 0.0, 0.01, 0.0, 0.01, 0.03, 0.52, 0.56, 0.41, 0.0, 0.01, 0.35, 0.0, 0.57, 0.03, 0.67, 0.03, 0.0, 0.01, 0.06, 0.13, 0.27, 0.03, 0.02, 0.12, 0.04, 0.02, 0.0], "other_optical_frequencies_cm-1": [143, 183, 216, 230, 238, 272, 284, 319, 331, 354, 376, 380, 397, 401, 449, 482, 493, 512, 531, 540, 560, 598, 646, 691, 694, 708, 797, 832, 836, 1130, 1135, 3681, 3683], "highest_polar_longitudinal_frequency_cm-1": 3738}, "structure": {"cell": {"a": 5.324, "b": 8.405, "c": 8.954, "beta": 102.29}, "sites": [["Al", "8f", 0.0774, 0.134, 0.4139], ["Ge", "4e", 0, 0.778, 0.25], ["O", "8f", 0.0701, 0.0921, 0.91], ["O", "8f", 0.0955, 0.3492, 0.4594], ["O", "8f", 0.2284, 0.1552, 0.2376], ["H", "8f", 0.0664, 0.4039, 0.0505]], "relaxed_in": "r²SCAN", "starting_structure": "a calculated one from the Materials Project"}, "ground_state": {"method": "r²SCAN", "program": "dft", "energy_above_hull_meV_per_atom": 7, "magnetic_order": "none"}, "notes_on_the_results": {"notes": ["Of the 4.68 that the ions add to the mean permittivity, 0.67 comes from the vibration at 582 cm⁻¹ (kinetic energy 50% O, 37% Al and 13% H), 0.57 from that at 527 cm⁻¹ (70% O and 22% Al) and 0.56 from that at 407 cm⁻¹ (50% O and 39% Al). The lowest vibration that adds 0.1 or more is at 170 cm⁻¹ (51% O, 30% Al and 18% Ge), and adds 0.34. The polar vibrations' mean frequency, weighted by what each adds and taken over inverse squares, is 360 cm⁻¹.", "The lowest optical vibration's kinetic energy is 51% Ge, 33% O and 15% Al, and the highest one's 94% H.", "The structure's symmetry forbids piezoelectricity."], "on_the_method": {"known_error": "In our tests against measurements, in r²SCAN, electronic permittivities of main-group and closed-shell compounds were typically 4% too high (65 crystals), and static ones under 20 were 4% off (85, mostly measured at room temperature), but no tested crystal was molecular or hydrogen-bonded."}}, "run_times": {"this_property": ["r²SCAN DFPT Γ-point phonons, permittivity and Born charges with their ground state (22 atoms, 48 k-points, further k-points of its own for the field's response): 24 s on 16 vCPUs (AMD EPYC)."]}}